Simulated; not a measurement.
{"formula": "Bi12SiO20", "space_group": "I23", "property": "the elastic constants, and the bulk, shear and Young's moduli", "method": {"name": "small strains, starting from the crystal as relaxed in revTPSS", "program": "VASP 6.6.1", "run_in": "revTPSS", "as_run": ["VASP strained the relaxed crystal, in revTPSS."], "in_general": "The cell is strained slightly along each independent direction, its atoms are relaxed, and the elastic constants are read from the stresses, in the ground state's own method and magnetic order. The moduli are Hill's means for a dense polycrystal at 0 K. They say how a perfect crystal gives at first, and nothing of when it yields or breaks. Our DFT code, VASP or ABINIT gives the forces and stresses, and our own scripts fit the constants to them. Outside our DFT code they also relax the atoms, and they correct VASP's stress for its cutoff."}, "notes": ["VASP strained the relaxed crystal, in revTPSS."], "values": {"bulk_modulus_in_GPa": 62, "shear_modulus_in_GPa": 34, "Young's_modulus_in_GPa": 85}, "structure": {"cell": {"a": 10.096}, "sites": [["Bi", "24f", 0.0146, 0.1755, 0.3184], ["Si", "2a", 0, 0, 0], ["O", "8c", 0.1999, 0.1999, 0.1999], ["O", "8c", 0.4051, 0.4051, 0.4051], ["O", "24f", 0.0118, 0.368, 0.7569]], "relaxed_in": "revTPSS", "starting_structure": "a measured one from the Crystallography Open Database"}, "notes_on_the_results": {"notes": ["Elastic constants in GPa (atoms relaxed under strains of about 1%): C₁₁ = 127, C₁₂ = 28.8, C₄₄ = 25.9.", "A polycrystal, by Hill's mean: bulk modulus 61.7 GPa, shear modulus 33.6 GPa, Young's modulus 85.2 GPa, Poisson's ratio 0.27."]}, "run_times": {"this_calculation": ["The learned potential PET-OMat, finite-difference Hessian to precondition DFT's relaxation, 3 runs (33 atoms): 8 to 25 s each on 4 vCPUs (AMD EPYC), summing to 57 s.", "VASP, revTPSS relaxation in a fixed cell for the elastic constants, 3 runs (33 atoms, 32 k-points): from 7.0 min (2 steps) to 42 min (5 steps) on 16 vCPUs, summing to 83 min.", "Together these used 22 vCPU-hours."]}}